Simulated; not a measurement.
{"formula": "Sr5Mn3O12F", "space_group": "P6_3/m", "property": "effective masses", "method": {"name": "r²SCAN+U without spin–orbit coupling or phonons, as the bare bands' conductivity masses, averaged over each edge's carriers at 300 K", "program": "The DFT code and BoltzTraP2 26.3.1"}, "notes": ["A carrier's mass is the harmonic mean over directions.", "The distance to the next band is the least at one k-point, among the states within 0.1 eV of the edge.", "A density-of-states mass is that of one band with both spins which would hold as many carriers.", "The moments are held in their order, which a real crystal may have lost at 300 K. Another order, even of nearly the same energy, can halve or double a heavy mass.", "These masses can depend strongly on the U, and with the same U two codes differed by a quarter in one of our tests. Real carriers in such a crystal may hop as small polarons, which are left out.", "Coordinates of k are in the reciprocal axes of the conventional cell.", "The remaining notes are on the crystal's structure and ground state.", "In our tests on oxides, the gap in r²SCAN with a U missed measured ones by 0.5 eV on average, and was about as often too wide as too narrow.", "r²SCAN+U can choose the wrong magnetic order, or give one to a crystal that really has none."], "caution": "Some of these results are doubtful; see the notes after them.", "structure": {"cell": {"a": 9.925, "c": 7.433}, "sites": [["Sr", "4f", "1/3", "2/3", 0.0017], ["Sr", "6h", 0.2508, 0.011, 0.25], ["Mn", "6h", 0.0304, 0.6321, 0.25], ["O", "6h", 0.126, 0.5307, 0.25], ["O", "6h", 0.482, 0.3169, 0.25], ["O", "12i", 0.0934, 0.7506, 0.0695], ["F", "2a", 0, 0, 0.25]], "relaxed_in": "r²SCAN+U (U = 1.7 eV on Mn)", "starting_structure": "a guess, made by putting other elements into another crystal's structure, and relaxing or resizing it with learned potentials"}, "values": {"electron_mass_mₑ": 8.6, "electron_masses_by_direction_mₑ": {"in the ab plane": 11, "along c": 5.9}, "electron_density_of_states_mass_mₑ": 4.6, "effective_density_of_conduction_states_at_300_K_per_cm3": 2.5e+20, "conduction_bottom_at": "near k = (0.07, 0.13, 0)", "distance_to_the_next_conduction_band_of_its_spin_eV": 0.0, "distance_to_the_conduction_bottom_of_the_other_spin_eV": 0.8, "hole_mass_mₑ": 12, "hole_masses_by_direction_mₑ": {"in the ab plane": 39, "along c": 4.9}, "hole_density_of_states_mass_mₑ": 8.7, "effective_density_of_valence_states_at_300_K_per_cm3": 6.4e+20, "valence_top_at": "K", "distance_to_the_next_valence_band_of_its_spin_eV": 0.0, "distance_to_the_valence_top_of_the_other_spin_eV": 1.2}, "ground_state": {"method": "r²SCAN+U", "program": "dft", "energy_above_hull_meV_per_atom": 4, "magnetic_order": "ferromagnetic", "kind_of_order_is_decided_in_this_method": false}, "notes_on_the_results": {"notes": ["The valence band comes within 0.02 eV of its top at a point near k = (0.07, 0.13, 0) too.", "The gap of these bands, 2.13 eV, is well under HSE06's, 3.57, but HSE06 can overstate the gaps of such compounds, so either may be the nearer.", "The remaining notes are on the crystal's structure and ground state.", "The magnetic order is undecided, since the lowest states are too close to rank with confidence.", "The gap depends on the order: in r²SCAN+U and on the same k-points, another state, with opposed spins and no net moment, has a gap that is 0.07 eV wider."], "on_the_method": {"known_error": "We have no test on magnets or on bands as narrow as its electrons' and holes', whose masses depend strongly on the functional and the U, and whose real carriers often hop as small polarons."}}, "run_times": {"this_property": ["r²SCAN+U single point with band energies, 7 runs (42 atoms, 80 k-points, spin-polarised): from 32 s (bands at 6 k-points) to 2.3 min (bands at 123 k-points) on 16 vCPUs (AMD EPYC), summing to 12 min.", "BoltzTraP2, band interpolation and Boltzmann transport (42 atoms, 30 bands, 117 irreducible k-points): 6 s on 4 vCPUs (AMD EPYC).", "Together these used 3.1 vCPU-hours."]}}